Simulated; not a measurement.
{"formula": "Cd4Te3S", "space_group": "Pmn2_1", "property": "surface energy and band edges", "of": {"face": "(1 1 0)", "termination": "Te, with Cd at 0.13 Å and Te at 0.46 Å beneath it as cut"}, "method": {"name": "r²SCAN+rVV10 on a slab, with HSE06 for the band edges that are marked so", "program": "dft", "known_error": "In our tests on ten faces, ionisation energies were on average 0.4 eV off in HSE06 and 0.8 in r²SCAN, and up to 1.1 and 1.7 too low (MgO), and seven faces' affinities 0.3 and 0.4 eV off on average, and up to 0.9 and 1.2; the surface energy is untested."}, "notes": ["The cut breaks 6.9 Cd–Te (2.82 to 2.84 Å) bonds per nm², for the two new faces together.", "The slab is bare and stoichiometric. A learned potential (PET-OMat) chose its cut and starting positions, from which r²SCAN+rVV10 relaxed it, with its middle held. A reconstruction may have been missed.", "The remaining notes are on the crystal's structure and ground state.", "The gap in r²SCAN+rVV10 is typically 20 to 30% too narrow, by our tests.", "With spin–orbit coupling a gap in r²SCAN+rVV10 is usually too narrow, so it needn't be nearer the real one than the gap without."], "caution": "The crystal's structure or ground state is in some doubt; see the notes after the results.", "values": {"surface_energy_J_per_m2": 0.36, "ionisation_energy_eV": 5.66, "electron_affinity_eV": 4.44, "ionisation_energy_hse06_eV": 5.9, "electron_affinity_hse06_eV": 4.26, "gap_at_face_eV": 1.22, "tensile_surface_stress_averaged_over_directions_N_per_m": 0.4, "outer_atoms_move_out_from_slab_middle_A": {"Te": 0.14}}, "structure": {"cell": {"a": 8.967, "b": 7.758, "c": 7.35}, "sites": [["Cd", "2a", 0, 0.1373, 0], ["Cd", "2a", 0, 0.8262, 0.4629], ["Cd", "4b", 0.2339, 0.6756, 0.0019], ["Te", "2a", 0, 0.1593, 0.6167], ["Te", "4b", 0.248, 0.3298, 0.1184], ["S", "2a", 0, 0.8284, 0.1166]], "relaxed_in": "r²SCAN+rVV10", "starting_structure": "a calculated one from the Alexandria database", "slab": {"atoms": 48, "thickness_A": 17.6, "surface_cell": {"a": 7.35, "b": 11.86, "gamma": 90.0}}}, "ground_state": {"method": "r²SCAN+rVV10", "program": "dft", "energy_above_hull_meV_per_atom": 14, "magnetic_order": "none"}, "notes_on_the_results": {"notes": ["The values leave out spin–orbit coupling, which takes the crystal's gap from 1.22 to 1.03 eV, and can move both band edges.", "Another cut of this face gives 0.38 J/m².", "The remaining notes are on the crystal's structure and ground state.", "The ground state's band edges weren't searched for again with spin–orbit coupling, so its gap with that may be too wide."]}, "run_times": {"this_property": ["The learned potential PET-OMat, first guess at the structure, which DFT may not use (16 atoms): 7 s on 4 vCPUs (AMD EPYC).", "The learned potential PET-OMat, screening and relaxations of candidate slabs, 3 runs (at most 128 atoms): from 44 s (1 face) to 6.5 min (13 faces) on 16 vCPUs (AMD EPYC), summing to 8.1 min.", "r²SCAN+rVV10 relaxation in a fixed cell, 10 runs (cell with vacuum): from 51 s (32 atoms, 6 k-points, 6 steps) to 93 s (32 atoms, 6 k-points, 4 steps) on 16 vCPUs (Intel Xeon), summing to 12 min.", "r²SCAN+rVV10 single point, 14 runs (cell with vacuum): from 18 s (32 atoms, 4 k-points) to 75 s (48 atoms, 9 k-points) on 16 vCPUs (Intel Xeon), summing to 9.2 min.", "r²SCAN+rVV10 single point, 5 runs: from 24 s (16 atoms, 3×3×3 k-mesh) to 56 s (32 atoms, 4 k-points, cell with vacuum) on 4 vCPUs (Intel Xeon), summing to 3.5 min.", "r²SCAN+rVV10 single point with band energies, 5 runs (48 atoms, cell with vacuum): from 81 s (6 k-points, bands at 14 k-points) to 3.2 min (9 k-points, bands at 16 k-points) on 16 vCPUs (Intel Xeon), summing to 12 min.", "r²SCAN+rVV10 single point with band energies, 2 runs (16 atoms, bands at 1 k-point): 22 s (3×3×3 k-mesh) and 28 s (36 k-points) on 4 vCPUs (Intel Xeon).", "HSE06 single point (16 atoms, 36 k-points): 48 s on 32 vCPUs (Intel Xeon).", "HSE06 single point, 5 runs (32 atoms, 4 k-points, cell with vacuum): 97 s to 2.3 min each on 16 vCPUs (Intel Xeon), summing to 10 min.", "Together these used 14 vCPU-hours.", "These runs were for 5 cuts of its faces together."]}}